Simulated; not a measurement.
{"formula": "BaCu2MnCl8", "space_group": "C2/m", "property": "effective masses", "method": {"name": "r²SCAN+U+rVV10 without spin–orbit coupling or phonons, as the bare bands' conductivity masses, averaged over each edge's carriers at 300 K", "program": "The DFT code and BoltzTraP2 26.3.1", "known_error": "We have no test on magnets, whose masses depend strongly on the functional and the U."}, "notes": ["A carrier's mass is the harmonic mean over directions.", "The distance to the next band is the least at one k-point, among the states within 0.1 eV of the edge.", "A density-of-states mass is that of one band with both spins which would hold as many carriers.", "The moments are held in their order, which a real crystal may have lost at 300 K. Another order, even of nearly the same energy, can halve or double a heavy mass.", "These masses can depend strongly on the U, and with the same U two codes differed by a quarter in one of our tests. Real carriers in such a crystal may hop as small polarons, which are left out.", "Coordinates of k are in the reciprocal axes of the conventional cell.", "The remaining notes are on the crystal's structure and ground state.", "r²SCAN binds monovalent Cu in halides too weakly against divalent Cu and the metal, by 0.3 to 0.5 eV for each Cu atom in our tests against measurement. So it makes the real CuCl, CuBr and CuI unstable, and halides with less Cu too stable.", "r²SCAN+U+rVV10 can choose the wrong magnetic order, or give one to a crystal that really has none."], "caution": "Some of these results are doubtful; see the notes after them.", "structure": {"cell": {"a": 9.332, "b": 7.194, "c": 9.074, "beta": 92.15}, "sites": [["Ba", "2a", 0, 0, 0], ["Cu", "4i", 0.3639, 0, 0.7217], ["Mn", "2c", 0, 0, 0.5], ["Cl", "4i", 0.2612, 0, 0.501], ["Cl", "4i", 0.3244, 0, 0.9601], ["Cl", "8j", -0.0003, 0.2329, 0.7095]], "relaxed_in": "r²SCAN+U+rVV10 (U = 1.7 eV on Mn)", "starting_structure": "a calculated one from the Alexandria database"}, "values": {"electron_mass_mₑ": 1.8, "electron_masses_by_direction_mₑ": {"along b": 0.83, "at 6° from the normal to the bc plane": 3.0, "at 6° from c": 8.9}, "electron_density_of_states_mass_mₑ": 1.3, "effective_density_of_conduction_states_at_300_K_per_cm3": 3.6e+19, "conduction_bottom_at": "zone-boundary point k = (0, 0, 0.5)", "distance_to_the_next_conduction_band_of_its_spin_eV": 0.22, "distance_to_the_conduction_bottom_of_the_other_spin_eV": 3.78, "hole_mass_mₑ": 1.5, "hole_masses_by_direction_mₑ": {"along b": 0.56, "at 7° from the normal to the ab plane": 8.8, "at 7° from a": 17}, "hole_density_of_states_mass_mₑ": 2.4, "effective_density_of_valence_states_at_300_K_per_cm3": 9.5e+19, "valence_top_at": "zone-boundary point k = (1, 0, −0.5)", "distance_to_the_next_valence_band_of_its_spin_eV": 0.1, "distance_to_the_valence_top_of_the_other_spin_eV": 0.41}, "ground_state": {"method": "r²SCAN+U+rVV10", "program": "dft", "energy_above_hull_meV_per_atom": 93, "magnetic_order": "ferrimagnetic", "kind_of_order_is_decided_in_this_method": false}, "notes_on_the_results": {"notes": ["The gap of these bands, 0.15 eV, is well under HSE06's, 1.48, but HSE06 can overstate the gaps of such compounds, so either may be the nearer.", "The real crystal may be a metal, without these band edges.", "The remaining notes are on the crystal's structure and ground state.", "The magnetic order is undecided, since the lowest states are too close to rank with confidence.", "The gap depends on the order: in r²SCAN+U+rVV10 and on the same k-points, another state, with opposed spins and no net moment, has a gap that is 0.05 eV wider.", "The crystal has moments on Cu, which has no U, and in our tests on such compounds so narrow a gap in r²SCAN+U+rVV10 was typically a seventh of HSE06's."]}, "run_times": {"this_property": ["r²SCAN+U+rVV10 single point with band energies, 5 runs (12 atoms, 128 k-points, spin-polarised): from 19 s (bands at 60 k-points) to 62 s (bands at 284 k-points) on 16 vCPUs (Intel Xeon), summing to 3.9 min.", "BoltzTraP2, band interpolation and Boltzmann transport (12 atoms, 6 bands, 560 irreducible k-points): 7 s on 4 vCPUs (AMD EPYC).", "Together these used 62 vCPU-minutes."]}}